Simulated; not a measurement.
{"conductor": "Ag (fcc)", "boundary": "Σ3 (112)[1-10] symmetric tilt boundary", "disorientation_deg": 60.0, "series": ["The resistance of grain boundaries in Ag (fcc): symmetric tilt about [1-10]", "The resistance of grain boundaries in Ag (fcc): symmetric tilt about [-111]", "The resistance of grain boundaries in Ag (fcc): the misorientation of the (111) twin, on other planes through [1-10]", "The resistance of the Σ3 (112)[1-10] symmetric tilt boundary in cubic conductors"], "method": "Landauer transmission at zero bias between two semi-infinite perfect crystals, from plane-wave PAW DFT in our DFT code, in r²SCAN, PBEsol and LAK (the meta-GGA of Lebeda, Aschebrock and Kümmel), all on one structure. The junction's potential comes from a slab of 67 atoms, with about 15 Å or more of each crystal, k-points that span 38 Å or more, a Gaussian smearing of 0.1 eV and no search for lower electronic states. Each crystal's potential comes from a bulk run of its own. The plane waves fade out smoothly around 420 eV in r²SCAN, 330 eV in PBEsol and 570 eV in LAK. The conductance per area, G, is averaged over the electrons' energies at 300 K, with the atoms at rest, and is summed over 1,403 inequivalent k-points in r²SCAN, which the program refined. With G₁ and G₂ the perfect crystals' ballistic conductances, the specific resistance is 1/G − (1/G₁ + 1/G₂)/2, a formula that takes the arriving electrons' directions to be randomised. 1 fΩ m² is 10⁻¹⁵ Ω m². In r²SCAN, PBEsol and LAK we left out the program's second self-consistent run, at 300 K and on refined k-points.", "structure_found_by": "The clean boundary is flat, ordered and at 0 K. 12,169 trials on interatomic potentials, ranked by the learned potential PET-MAD, proposed its forms. r²SCAN relaxed the best in a periodic bicrystal, whose boundaries are about 14 Å apart, and this is the lowest that ended soundly, or the simplest that ties with it. It was then set between two perfect crystals at r²SCAN's lattice, which were held at the offset of that bicrystal's grains, and r²SCAN relaxed the 26 Å between them again, in a slab with about 7 Å or more of each.", "tests": "On 15 ordered grain boundaries in 11 conductors, 25 Å of each crystal in the slab changed the resistance by at most 0.5%. Relaxing a region about 10 Å thicker around each of those boundaries changed its resistance by at most 2%. As a second code, SIESTA with TBtrans repeated 200 of our smaller ordered boundaries in PBEsol, on the same structures and by the same formula. Of those, 95 had a guest, and 183 were drawn at random. It gave no result on 2 more. Our DFT code's whole resistance differed from SIESTA's by a median 1.3%, and by at most 20%.", "lab_check": "This method missed its lab check. As a share of what measured polycrystals show for each boundary crossed, which is itself uncertain by up to twofold, the median resistance of clean coincidence boundaries was about 90% in Al, 20% in Cu and 20% in Ni. Against less certain measurements it was about 50% in Au and 80% in Mo. Aluminium's coherent twin resisted 9 times as much as in its one measurement, in each of two programs. Earlier studies by this method missed too, as real boundaries in bulk metals resisted more than the calculated ones.", "doubts": ["Some of these results are doubtful; see the notes after them."], "results": {"r²SCAN": {"specific_resistance_fOhm_m2": 0.0929, "conductance_per_fOhm_m2": 0.8032, "perfect_crystal's_ballistic_conductance_per_fOhm_m2": 0.868, "percent_of_channels_reflected": 7.46, "program's_estimate_of_the_k_sum's_error_in_the_conductance_percent": 0.3}, "PBEsol": {"specific_resistance_fOhm_m2": 0.102, "conductance_per_fOhm_m2": 0.7947, "perfect_crystal's_ballistic_conductance_per_fOhm_m2": 0.865, "percent_of_channels_reflected": 8.11, "program's_estimate_of_the_k_sum's_error_in_the_conductance_percent": 0.3}, "LAK": {"specific_resistance_fOhm_m2": 0.0901, "conductance_per_fOhm_m2": 0.8057, "perfect_crystal's_ballistic_conductance_per_fOhm_m2": 0.869, "percent_of_channels_reflected": 7.26, "program's_estimate_of_the_k_sum's_error_in_the_conductance_percent": 0.3}}, "range_across_methods_as_percent_of_their_mean": 12.5, "resistivity_that_one_such_boundary_across_a_line_every_10_nm_would_add_uOhm_cm": {"r²SCAN": 0.929, "PBEsol": 1.02, "LAK": 0.901}, "copper_calculated_likewise": {"boundary": "Σ3 (112)[1-10] symmetric tilt boundary", "specific_resistance_fOhm_m2": {"r²SCAN": 0.105, "PBEsol": 0.104, "LAK": 0.109}, "this_boundary's_over_that": {"r²SCAN": 0.88, "PBEsol": 0.98, "LAK": 0.83}}, "the_boundary": {"about": "In r²SCAN, for the clean boundary in the periodic bicrystal. A bond joins atoms within 3.5 Å. An atom is disturbed if its neighbours lie, as a root mean square, over a tenth of the shortest bond from their places in either grain. The grains are distorted even in their middles, so the bicrystal's two boundaries interact. ", "lattice_constants_A": [4.105, 4.105, 4.105], "energy_J_m2": 0.365, "excess_volume_A3_per_A2": 0.14, "repeat's_area_A2": 20.6, "the_boundary's_plane_is": "no mirror or glide plane", "disturbed_atoms_per_nm2": 43.6, "net_bonds_missing_per_nm2": 4.8, "shortest_distances_A": {"bicrystal": {"Ag–Ag": 2.78}, "bulk": {"Ag–Ag": 2.9}}}, "its_electrons": {"method": "r²SCAN", "percent_reflected_at_0.15_eV_below_the_Fermi_level_at_it_and_0.15_eV_above": [6.4, 7.4, 8.7], "least_and_most_Bader_charge_e": {"between_the_crystals": {"Ag": [-0.02, 0.02]}, "in_the_lower_crystal": {"Ag": 0.0}}}, "structure": {"repeat_in_the_plane_A": [[2.9027, 0.0, 0.0], [0.0, 7.1102, 0.0]], "lower_crystal": {"fills_the_heights_below_A": 1.148, "vectors_A": [[-2.9027, 0.0, 0.0], [0.0, -7.1102, 0.0], [1.4514, -2.3701, 0.8379]], "atoms_A": [["Ag", 1.451, 2.908, 7.432]]}, "atoms_between_A": [["Ag", 0.0, 5.277, 1.562], ["Ag", 1.451, 2.908, 2.403], ["Ag", 0.0, 0.539, 3.239], ["Ag", 1.451, 5.276, 4.071], ["Ag", 0.0, 2.907, 4.924], ["Ag", 1.451, 0.538, 5.748], ["Ag", 0.0, 5.274, 6.576], ["Ag", 1.451, 2.906, 7.453], ["Ag", 0.0, 0.543, 8.251], ["Ag", 1.451, 5.272, 9.075], ["Ag", 0.0, 2.905, 10.004], ["Ag", 1.451, 0.545, 10.74], ["Ag", 0.0, 5.266, 11.562], ["Ag", 1.451, 2.936, 12.629], ["Ag", 0.0, 0.51, 13.176], ["Ag", 0.0, 4.816, 14.299], ["Ag", 0.0, 2.277, 15.536], ["Ag", 1.451, 6.968, 15.484], ["Ag", 1.451, 4.402, 16.801], ["Ag", 0.0, 6.676, 17.843], ["Ag", 1.451, 1.957, 18.263], ["Ag", 0.0, 4.233, 19.32], ["Ag", 1.451, 6.606, 20.244], ["Ag", 0.0, 1.864, 20.9], ["Ag", 1.451, 4.207, 21.834], ["Ag", 0.0, 6.588, 22.698], ["Ag", 1.451, 1.844, 23.465], ["Ag", 0.0, 4.204, 24.342], ["Ag", 1.451, 6.579, 25.185], ["Ag", 0.0, 1.835, 26.0], ["Ag", 1.451, 4.2, 26.851]], "upper_crystal": {"fills_the_heights_above_A": 27.264, "vectors_A": [[2.9027, 0.0, 0.0], [0.0, 7.1102, 0.0], [-1.4514, 2.3701, 0.8379]], "atoms_A": [["Ag", 1.451, 4.202, 21.818]]}}, "notes_on_the_results": {"doubts": ["Few or none of the search's random starts led straight to this form, so a lower one may well exist.", "A lower candidate was set aside, since its grains had distorted to their middles or its relaxation hadn't ended."]}, "run_times": ["r²SCAN relaxation between two leads, in our DFT code (47 atoms): 68 s on 16 vCPUs (AMD EPYC 9R45).", "r²SCAN transmission in our DFT code (67 atoms): 1,915 s on 16 vCPUs (Intel Xeon).", "PBEsol transmission in our DFT code (67 atoms): 1,504 s on 16 vCPUs (Intel Xeon).", "LAK transmission in our DFT code (67 atoms): 3,521 s on 16 vCPUs (Intel Xeon)."]}